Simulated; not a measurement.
{"formula": "K(HF)(H2PO4)", "space_group": "P2_1/c", "property": "effective masses", "method": {"name": "r²SCAN without spin–orbit coupling or phonons, as the bare bands' conductivity masses, averaged over each edge's carriers at 300 K", "program": "The DFT code and BoltzTraP2 26.3.1", "known_error": "We have no test on bands as narrow as its holes', whose masses depend strongly on the functional, and whose real carriers often hop as small polarons, while in our tests the electrons' masses of 12 semiconductors were 8% off HSE06's."}, "notes": ["A carrier's mass is the harmonic mean over directions.", "The distance to the next band is the least at one k-point, among the states within 0.1 eV of the edge.", "Values are capped at 50 mₑ. A heavier mass is only rough, and the interpolation's noise can make it far too light.", "The remaining notes are on the crystal's structure and ground state.", "The gap in r²SCAN is typically 20 to 30% too narrow, by our tests."], "values": {"electron_mass_mₑ": 0.55, "electron_masses_by_direction_mₑ": {"at 20° from the normal to the bc plane": 0.58, "across that direction": 0.53}, "electron_density_of_states_mass_mₑ": 0.55, "effective_density_of_conduction_states_at_300_K_per_cm3": 1e+19, "conduction_bottom_at": "Γ", "distance_to_the_next_conduction_band_eV": 0.96, "hole_mass_mₑ": 7.4, "hole_masses_by_direction_mₑ": {"at 2° from c": 4.0, "along b": 7.2, "at 2° from the normal to the bc plane": "over 50"}, "hole_density_of_states_mass_mₑ": 8.3, "effective_density_of_valence_states_at_300_K_per_cm3": 6e+20, "valence_top_at": "Γ", "distance_to_the_next_valence_band_eV": 0.0}, "structure": {"cell": {"a": 6.166, "b": 12.117, "c": 6.985, "beta": 115.51}, "sites": [["K", "4e", 0.1417, 0.1326, 0.386], ["H", "4e", 0.0264, 0.6139, 0.7045], ["H", "4e", 0.4558, 0.7075, 0.2823], ["H", "4e", 0.4711, 0.5192, 0.3106], ["P", "4e", 0.3496, 0.6407, 0.5927], ["O", "4e", 0.0995, 0.6671, 0.5687], ["O", "4e", 0.3667, 0.6208, 0.3856], ["O", "4e", 0.4456, 0.5366, 0.7411], ["O", "4e", 0.475, 0.2386, 0.7889], ["F", "4e", 0.0262, 0.0752, 0.6934]], "relaxed_in": "r²SCAN", "starting_structure": "a measured one from the Crystallography Open Database"}, "ground_state": {"method": "r²SCAN", "program": "dft", "energy_above_hull_meV_per_atom": 0, "magnetic_order": "none"}, "notes_on_the_results": {"notes": ["Holes, whose edge lies at Γ: 3.97 mₑ at 2° from c, 7.19 along b and 77 at 2° from the normal to the bc plane, with a harmonic mean of 7.43. Their density-of-states mass, with all bands and valleys, is 8.32 mₑ. At the edge's own wavevector, the next band lies 0.12 eV lower. Among the states within 0.1 eV of the edge, that vertical distance falls to zero."]}, "run_times": {"this_property": ["r²SCAN single point with band energies, 6 runs (40 atoms, 20 k-points): from 11 s (bands at 12 k-points) to 59 s (bands at 320 k-points) on 16 vCPUs (AMD EPYC), summing to 3.5 min.", "BoltzTraP2, band interpolation and Boltzmann transport (40 atoms, 12 bands, 468 irreducible k-points): 16 s on 4 vCPUs (AMD EPYC).", "Together these used 58 vCPU-minutes."]}}